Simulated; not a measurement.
{"formula": "Ce2Al3Ge4", "space_group": "Cmce", "property": "magnetic moments under pressure", "method": {"name": "r²SCAN, from cells of slightly less and more volume with the shape and atoms relaxed, at 0 K", "program": "dft", "known_error": "In our tests of r²SCAN on three strongly magnetic metals, the net moment's fall with pressure was within 12% of the measured one in two of them, but three times too small in YFe₂, and in 29 crystals whose d ln m/d ln V was 1 or more, another meta-GGA found no magnetic order in half, and typically differed by a factor of two in the rest."}, "notes": ["The remaining notes are on the crystal's structure and ground state.", "r²SCAN leaves the 4f electron of trivalent Ce at the Fermi level, which can make an insulator a metal. A partly filled 4f shell has several states in r²SCAN, and a calculation can end in one that is up to 0.1 eV per atom above the lowest.", "r²SCAN can give a metal moments that are too large, or that the real one lacks, and can choose the wrong order."], "caution": "Some of these results are doubtful; see the notes after them.", "values": {"log_moment_slope_with_log_volume": 0.32, "hydrostatic_bulk_modulus_GPa": 73.2}, "structure": {"cell": {"a": 6.1, "b": 15.033, "c": 7.931}, "sites": [["Ce", "8f", 0, 0.1128, 0.4181], ["Al", "4a", 0, 0, 0], ["Al", "8e", 0.25, 0.284, 0.25], ["Ge", "8e", 0.25, 0.4514, 0.25], ["Ge", "8f", 0, 0.187, 0.0528]], "relaxed_in": "r²SCAN", "starting_structure": "a calculated one from the Materials Project"}, "ground_state": {"method": "r²SCAN", "program": "dft", "energy_above_hull_meV_per_atom": 24, "magnetic_order": "ferromagnetic", "kind_of_order_is_decided_in_this_method": false}, "notes_on_the_results": {"notes": ["With 2% less and more volume (steps of 0.02 in ln V), and the shape and atoms relaxed, in the same magnetic order, the pressure changes by +1.53 and −1.40 GPa, which is a bulk modulus of 73.2 GPa. Each 1% of volume changes a by 0.42%, b by 0.28% and c by 0.30%.", "The integral of the spin density's size, which is 0.28 μB per atom, changes by −0.72% when squeezed and by +0.57% when stretched, so d ln m/d ln V is 0.32. The net moment changes by −0.011 and +0.008 μB per formula unit.", "Its elastic constants didn't settle whether the structure is mechanically stable, and these results are for it with its symmetry kept.", "The remaining notes are on the crystal's structure and ground state.", "The magnetic order is undecided, since the lowest states are too close to rank with confidence."]}, "run_times": {"this_property": ["r²SCAN relaxation in a fixed cell, 8 runs (18 atoms, 300 k-points, spin-polarised): from 3.1 min (3 steps) to 6.5 min (5 steps) on 16 vCPUs, summing to 42 min."]}}